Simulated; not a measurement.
{"formula": "Ca2Ni4Ga3Sn", "space_group": "P-4m2", "property": "orbital make-up of the electronic states", "method": {"name": "r²SCAN, with Löwdin's projections of the states", "program": "our DFT code", "known_error": "In our tests on 61 crystals, our DFT code and VASP agreed within 0.05 eV on a centre and 1 point on a share nine times in ten, but another choice of orbitals often changes a share by 10 to 60% of itself, and typically moves a centre by 0.1 eV, or by 0.3 for an early metal's d and 0.7 for a metal's p."}, "notes": ["Our DFT code projects the states on free atoms' orbitals, made orthogonal by Löwdin's method, and our own script averages over energy, so counts and shares are approximate.", "A shell's centre is the mean energy of the middle 80% of its filled states, over all its element's atoms, and its marks are the means around their 10% and 90% points. Its count includes its share of the bonds, so a formally empty shell has one too.", "Energies are from the Fermi level, and states are counted down to −12 eV, or −17 for Ga 4s, Ga 4p, Sn 5s and Sn 5p. A shell may have gaps between its marks, so its centre is a mean and needn't be a level. Weight in a distant band can pull a mark far out, and the centre too.", "Densities of states are of both spins, and are converged to about 5%, except beside narrow peaks and in dips. Those at the Fermi level are averaged over about 0.1 eV, so beside a steep edge they take in its tail.", "The rest of the states lies in shells that aren't named, such as most elements' outer s, or in no orbital, as between the atoms. Most metals' empty p shells aren't projected on, so their neighbours' counts and shares take in part of that weight.", "The empty d shell of Ca is projected on for the shares, and not for the counts.", "The d shell of Ca is wide enough to take in part of the neighbours' states, so its weight at the Fermi level can be too high.", "These states are calculated without spin–orbit coupling, which would split Sn 5p."], "structure": {"cell": {"a": 4.203, "c": 9.74}, "sites": [["Ca", "2g", 0, 0.5, 0.2356], ["Ni", "1a", 0, 0, 0], ["Ni", "1b", 0.5, 0.5, 0], ["Ni", "2g", 0, 0.5, 0.6413], ["Ga", "1c", 0.5, 0.5, 0.5], ["Ga", "2g", 0, 0.5, 0.8849], ["Sn", "1d", 0, 0, 0.5]], "relaxed_in": "r²SCAN", "starting_structure": "a calculated one from the Alexandria database"}, "values": {"filled_shells": {"Ni 3d": {"electrons_per_atom": 9.0, "centre_eV": -1.81, "lower_mark_eV": -2.9, "upper_mark_eV": -1.0}, "Ga 4s": {"electrons_per_atom": 1.4, "centre_eV": -6.6, "lower_mark_eV": -8.7, "upper_mark_eV": -2.6}, "Ga 4p": {"electrons_per_atom": 2.6, "centre_eV": -2.77, "lower_mark_eV": -6.0, "upper_mark_eV": -0.6}, "Sn 5s": {"electrons_per_atom": 1.4, "centre_eV": -7.82, "lower_mark_eV": -10.1, "upper_mark_eV": -3.0}, "Sn 5p": {"electrons_per_atom": 3.0, "centre_eV": -3.34, "lower_mark_eV": -7.1, "upper_mark_eV": -0.6}}, "states_at_the_fermi_level_per_eV_per_atom": 0.54, "mean_states_per_eV_per_atom_in_ranges_from_the_fermi_level": {"−1.5 to 0 eV": 0.89, "−0.3 to 0 eV": 0.64, "0 to 0.3 eV": 0.5, "0 to 1.5 eV": 0.43}, "shares_at_the_fermi_level_percent": {"Ni 3d": 46, "Ga 4p": 22, "Ca 3d": 12, "Sn 5p": 9, "Ga 4s": 3, "Sn 5s": 1, "the rest": 8}, "states_at_the_fermi_level_per_eV_per_atom_of_its_element": {"Ca 3d": 0.31, "Ni 3d": 0.61, "Ga 4s": 0.062, "Ga 4p": 0.4, "Sn 5s": 0.032, "Sn 5p": 0.46}}, "ground_state": {"method": "r²SCAN", "program": "our DFT code", "energy_above_hull_meV_per_atom": 87, "magnetic_order": "none"}, "notes_on_the_results": {"notes": ["Within 1.5 eV of the Fermi level the density of states, per eV and atom and averaged over about 0.1 eV, is highest (3.65) at the lower end of that range. Within 1.5 eV of the Fermi level it is lowest (0.34) at +1.45 eV."]}, "run_times": {"this_property": ["Our DFT code, r²SCAN single point with density of states, 2 runs (10 atoms, 324 k-points, 1,792-point k-mesh for the density of states): 42 to 44 s each on 16 vCPUs (Intel Xeon).", "Of these, the runs added for the analysis of the shells (methods run: r²SCAN) used 11 vCPU-minutes.", "Of these, the runs added for the analysis of the Fermi level (methods run: r²SCAN) used 12 vCPU-minutes.", "A calculation may also rest on runs that weren't added for it."]}}